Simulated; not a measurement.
{"formula": "WPt6In", "space_group": "P4/mmm", "property": "magnetic ground state among collinear orders", "method": {"name": "r²SCAN", "program": "dft", "known_error": "On metals with no moment on V to Ni or in an f shell in our tests, it told rightly whether a magnet has a net moment or is an antiferromagnet in 4 of 7, gave moments to 7 of 18 that have no magnetic order, and made weak magnets' moments several times too large. Its competing phases and elements may have used any of our builds. Put on one zero, their energies agreed within 0.13 meV per atom in nine of ten, but about one magnetic run in fifty ended in another state."}, "notes": ["The moments are spins alone, and a site's is that within a sphere whose radius is about 0.4 of its atom's shortest bond.", "The values with spin–orbit coupling rest on a further run, with no atom moved and the spins started along c. All the others leave it out.", "The polarisation is averaged over about 0.1 eV.", "The magnetic orders were compared without spin–orbit coupling, which is strong on W, and can change which is lowest."], "caution": "Some of these results are doubtful; see the notes after them.", "structure": {"cell": {"a": 3.969, "c": 8.008}, "sites": [["W", "1a", 0, 0, 0], ["Pt", "1c", 0.5, 0.5, 0], ["Pt", "1d", 0.5, 0.5, 0.5], ["Pt", "4i", 0, 0.5, 0.2365], ["In", "1b", 0, 0, 0.5]], "relaxed_in": "r²SCAN", "starting_structure": "a calculated one from the Alexandria database"}, "values": {"magnetic_order": "ferromagnetic", "kind_of_order_is_decided_in_this_method": false, "net_moment_μB_per_formula_unit": 0.67, "magnetisation_T": 0.062, "site_moments_μB": {"W": 0.45}, "spin_polarisation_at_fermi_level_percent": 26, "with_spin_orbit": {"sizes_of_spin_moments_μB": {"W": 0.32}, "net_spin_moment_μB_per_formula_unit": 0.5}, "without_it_on_the_same_k_points": {"sizes_of_spin_moments_μB": {"W": 0.54}, "net_spin_moment_μB_per_formula_unit": 0.83}, "list_of_orders": [{"order": "parallel spins", "energy_meV_per_magnetic_atom": 0}, {"order": "spins opposed in none of the W–W pairs at 3.97 Å and all at 8.01 Å (0.3 μB on W)", "energy_meV_per_magnetic_atom": 2.3}, {"order": "no moments", "energy_meV_per_magnetic_atom": 5.5}, {"order": "spins opposed in all of the W–W pairs at 3.97 Å and half at 8.01 Å (0.2 μB on W)", "energy_meV_per_magnetic_atom": 11.5}]}, "ground_state": {"method": "r²SCAN", "program": "dft", "energy_above_hull_meV_per_atom": 31}, "notes_on_the_results": {"notes": ["By their coarse meshes of k-points, the list's energies can be several meV off.", "The magnetic order is undecided, since the lowest states are too close to rank with confidence. One of them has opposed spins and no net moment, and the values are for another. DFT often gives a metal weak moments that the real one lacks, so this one's may not be real.", "This is the lowest state found from eight collinear starts. The list's distances and energies, per W, are from rougher runs with fewer k-points, on the structure relaxed from parallel spins. With the full k-points, and relaxed only where that promised a gain, the best other state lies 1.7 meV per W higher. The list leaves out further states, from +12.6 up."]}}